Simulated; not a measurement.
{"formula": "Ba2NbO4", "space_group": "I4/mmm", "property": "magnetic moments under pressure", "method": {"name": "r²SCAN, from cells of slightly less and more volume with the shape and atoms relaxed, at 0 K", "program": "dft", "known_error": "In our tests of r²SCAN on three strongly magnetic metals, the net moment's fall with pressure was within 12% of the measured one in two of them, but three times too small in YFe₂, and in 29 crystals whose d ln m/d ln V was 1 or more, another meta-GGA found no magnetic order in half, and typically differed by a factor of two in the rest."}, "notes": ["The remaining notes are on the crystal's structure and ground state.", "Without a U, r²SCAN can turn an insulating oxide or halide with moments into a metal.", "r²SCAN can give a metal moments that are too large, or that the real one lacks, and can choose the wrong order."], "caution": "Some of these results are doubtful; see the notes after them.", "values": {"log_moment_slope_with_log_volume": null, "hydrostatic_bulk_modulus_GPa": 122}, "structure": {"cell": {"a": 4.094, "c": 13.45}, "sites": [["Ba", "4e", 0, 0, 0.3535], ["Nb", "2a", 0, 0, 0], ["O", "4c", 0, 0.5, 0], ["O", "4e", 0, 0, 0.1543]], "relaxed_in": "r²SCAN", "starting_structure": "a calculated one from the Alexandria database"}, "ground_state": {"method": "r²SCAN", "program": "dft", "energy_above_hull_meV_per_atom": 6, "magnetic_order": "antiferromagnetic"}, "notes_on_the_results": {"notes": ["With 2% less and more volume (steps of 0.02 in ln V), and the shape and atoms relaxed, in the same magnetic order, the pressure changes by +2.60 and −2.28 GPa, which is a bulk modulus of 122 GPa. Each 1% of volume changes a by 0.33% and c by 0.34%.", "The integral of the spin density's size, which is 0.10 μB per atom, changes by +2.77% when squeezed and by −11.23% when stretched. Those make no single slope, as where the spin state changes. The squeezed side alone gives a d ln m/d ln V of −1.39 and the stretched side −5.61, and neither counts as a result."]}, "run_times": {"this_property": ["r²SCAN relaxation in a fixed cell, 5 runs (14 atoms, 392 k-points, spin-polarised): from 18 s (4 steps) to 29 s (6 steps) on 16 vCPUs (AMD EPYC), summing to 1.8 min."]}}